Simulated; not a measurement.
{"formula": "Ba3Lu4O9", "space_group": "R3", "property": "band gap under pressure", "method": {"name": "r²SCAN, from cells of slightly less and more volume with the shape and atoms relaxed, at 0 K", "program": "dft", "known_error": "In our tests of r²SCAN on nine mostly stiff crystals without moments, the gap's dE/d ln V was on average 1.0 eV from the measured one and its dE/dP 7 meV per GPa, though a soft crystal's error per GPa can be many times that."}, "notes": ["The remaining notes are on the crystal's structure and ground state.", "The gap in r²SCAN is typically 20 to 30% too narrow, by our tests."], "structure": {"cell": {"a": 5.999, "c": 24.866}, "sites": [["Ba", "3a", 0, 0, 0], ["Ba", "3a", 0, 0, 0.1617], ["Ba", "3a", 0, 0, 0.5829], ["Lu", "3a", 0, 0, 0.2987], ["Lu", "3a", 0, 0, 0.4234], ["Lu", "3a", 0, 0, 0.7373], ["Lu", "3a", 0, 0, 0.8623], ["O", "9b", 0.0009, 0.5413, 0.5808], ["O", "9b", 0.0137, 0.4429, 0.0247], ["O", "9b", 0.1133, 0.7645, 0.4684]], "relaxed_in": "r²SCAN", "starting_structure": "a calculated one from the Materials Project"}, "values": {"gap_slope_with_pressure_meV_per_GPa": 18.4, "gap_slope_with_log_volume_eV": -2.21, "least_direct_gap_slope_with_log_volume_eV": -2.21, "hydrostatic_bulk_modulus_GPa": 120}, "ground_state": {"method": "r²SCAN", "program": "dft", "energy_above_hull_meV_per_atom": 0, "band_gap_eV": 3.95, "magnetic_order": "none"}, "notes_on_the_results": {"notes": ["With 2% less and more volume (steps of 0.02 in ln V), and the shape and atoms relaxed, the pressure changes by +2.51 and −2.30 GPa, which is a bulk modulus of 120 GPa. Each 1% of volume changes a by 0.33% and c by 0.34%.", "The r²SCAN gap changes by +42 meV when squeezed and by −47 meV when stretched, so dE/d ln V is −2.21 eV and dE/dP is 18.4 meV per GPa.", "The gap stays direct, so the least direct gap has nearly the same slope."]}, "run_times": {"this_property": ["r²SCAN relaxation in a fixed cell, 5 runs (16 atoms, 196 k-points): from 25 s (3 steps) to 1.8 min (7 steps) on 16 vCPUs, summing to 5.2 min.", "r²SCAN single point with band energies, 3 runs (16 atoms, 49 k-points, bands at 35 k-points): 86 s to 1.7 min each on 4 vCPUs (Intel Xeon), summing to 4.8 min.", "Together these used 1.7 vCPU-hours."]}}